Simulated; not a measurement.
{"formula": "GaAl2P3", "space_group": "Cc", "property": "surface energy and band edges", "of": {"face": "(1 0 1)", "terminations": ["GaAl2P3, with GaAl2P3 at 1.93 Å beneath it as cut", "GaAl2P3, with GaAl2P3 at 1.93 Å beneath it as cut"]}, "method": {"name": "r²SCAN on a slab, with HSE06 for the band edges that are marked so", "program": "dft", "known_error": "In our tests on ten faces, ionisation energies were on average 0.4 eV off in HSE06 and 0.8 in r²SCAN, and up to 1.1 and 1.7 too low (MgO), and seven faces' affinities 0.3 and 0.4 eV off on average, and up to 0.9 and 1.2; the surface energy is untested."}, "notes": ["The band edges are the crystal's own, and leave out the face's states in the gap, which either side may hold.", "The cut breaks 6.3 Al–P (2.37 Å) and 3.1 Ga–P (2.37 Å) bonds per nm², for the two new faces together.", "The slab's two sides end in the same planes, but their atoms may lie differently, so its energy and stress are their means, and any pair of numbers has one for each.", "The slab is bare and stoichiometric. A learned potential (PET-OMat) chose its cut and starting positions, from which r²SCAN relaxed it, with its middle held. A reconstruction may have been missed.", "The remaining notes are on the crystal's structure and ground state.", "The gap in r²SCAN is typically 20 to 30% too narrow, by our tests."], "values": {"mean_surface_energy_J_per_m2": 1.0, "ionisation_energy_eV": [5.83, 5.81], "electron_affinity_eV": [3.91, 3.89], "ionisation_energy_hse06_eV": [6.08, 6.06], "electron_affinity_hse06_eV": [3.79, 3.77], "empty_surface_states_below_conduction_bottom_eV": 0.45, "mean_tensile_surface_stress_averaged_over_directions_N_per_m": 0.6, "outer_atoms_move_out_from_slab_middle_A": [{"P": 0.18, "Al": -0.43, "Ga": -0.44}, {"P": 0.18, "Al": -0.43, "Ga": -0.43}]}, "structure": {"cell": {"a": 6.702, "b": 11.606, "c": 6.701, "beta": 109.48}, "sites": [["Ga", "4a", 0, 0.083, 0], ["Al", "4a", 0.0002, 0.2499, 0.5001], ["Al", "4a", 0.4996, 0.0834, 0.5], ["P", "4a", 0.3749, 0.4168, 0.1252], ["P", "4a", 0.3752, 0.2503, 0.6251], ["P", "4a", 0.3749, 0.0834, 0.125]], "relaxed_in": "r²SCAN", "starting_structure": "a calculated one from the Alexandria database", "slab": {"atoms": 108, "thickness_A": 17.4, "surface_cell": {"a": 10.94, "b": 11.61, "gamma": 90.0}}}, "ground_state": {"method": "r²SCAN", "program": "dft", "energy_above_hull_meV_per_atom": 3, "magnetic_order": "none"}, "run_times": {"this_property": ["The learned potential PET-OMat, first guess at the structure, which DFT may not use (12 atoms): 8 s on 4 vCPUs (Intel Xeon).", "The learned potential PET-OMat, screening and relaxations of candidate slabs, 5 runs (at most 128 atoms): from 28 s (1 face) to 4.1 min (15 faces) on 16 vCPUs (AMD EPYC), summing to 7.4 min.", "r²SCAN relaxation in a fixed cell, 2 runs (cell with vacuum, 4 steps): 37 s (24 atoms, 9 k-points) and 2.8 min (72 atoms, 4 k-points) on 4 vCPUs (Intel Xeon).", "r²SCAN relaxation in a fixed cell, 4 runs (cell with vacuum, 4 steps): from 17 s (36 atoms, 9 k-points) to 55 s (108 atoms, 4 k-points) on 16 vCPUs (AMD EPYC), summing to 2.1 min.", "r²SCAN single point, 11 runs: from 9 s (12 atoms, 45 k-points) to 1.8 min (72 atoms, 6 k-points, cell with vacuum) on 4 vCPUs, summing to 4.9 min.", "r²SCAN single point, 15 runs: from 14 s (36 atoms, 9 k-points, cell with vacuum) to 2.4 min (72 atoms, 45 k-points, cell with vacuum) on 16 vCPUs (AMD EPYC), summing to 13 min.", "r²SCAN single point with band energies, 3 runs (cell with vacuum): from 25 s (36 atoms, 9 k-points, bands at 20 k-points) to 1.9 min (108 atoms, 6 k-points, bands at 11 k-points) on 16 vCPUs (AMD EPYC), summing to 4.0 min.", "r²SCAN single point with band energies, 2 runs (12 atoms, bands at 1 k-point): 5 s (3×3×3 k-mesh) and 6 s (36 k-points) on 4 vCPUs (AMD EPYC).", "HSE06 single point with band energies (12 atoms, 36 k-points, bands at 2 k-points): 14 s on 16 vCPUs (AMD EPYC).", "HSE06 single point, 3 runs (cell with vacuum): from 62 s (24 atoms, 4 k-points) to 26 min (72 atoms, 4 k-points) on 16 vCPUs (AMD EPYC), summing to 36 min.", "Together these used 17 vCPU-hours.", "These runs were for 7 cuts of its faces together."]}}